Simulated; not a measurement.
{"material": "Ca₀.₅Pb₀.₅Zr₀.₇₅Ti₀.₂₅O₃/Ba₀.₅Pb₀.₅SnO₃ on PbHf₀.₇₅Sn₀.₂₅O₃(001)", "family": "junctions of perovskite oxides", "design": {"substrate": "PbHf0.75Sn0.25O3", "face": "001", "first": "Ca0.5Pb0.5Zr0.75Ti0.25O3", "second": "Ba0.5Pb0.5SnO3"}, "junction": "Ca₀.₅Pb₀.₅Zr₀.₇₅Ti₀.₂₅O₃/Ba₀.₅Pb₀.₅SnO₃ on PbHf₀.₇₅Sn₀.₂₅O₃(001)", "structure": "perovskite", "substrate": "PbHf₀.₇₅Sn₀.₂₅O₃", "face": "(001)", "method": {"program": "dft", "version": "0.2.0 for most permittivities and relaxations of superlattices", "settings": "PAW at 520 eV. Each layer is relaxed in r²SCAN as a strained bulk crystal. Its band edges are those of a dielectric-dependent hybrid, which is PBE0 with its share of exact exchange set once to the inverse of the layer's electronic permittivity in r²SCAN. r²SCAN adds the shifts from a finer k-mesh and from spin–orbit coupling. The potentials at the atoms of an r²SCAN superlattice line up the two layers, whose middles are held while the interfaces relax, and the barriers are the mean of its two interfaces'."}, "check_against_measurements": {"summary": "The barrier for holes was compared with five measured junctions (Schafranek et al., 2011; Treske et al., 2015; Baniecki et al., 2017; Kim et al., 2019; Hoffmann et al., 2026), which are too few for a verdict. Two of the five are photoemission values that their authors think 0.3 and 0.4 eV too small, and two more junctions were left out since laboratories disagree. Its mean error was 0.58 eV in a value, more than the measured values' mean size of 0.34 eV, and 0.43 eV in a change between two junctions, which beats predicting no change (0.73 eV) only through one of the five. Two barriers calculated as 1.1 eV were measured as 0.16 and 0.30 eV, and one calculated as −0.54 eV as 0.15 eV. HSE06, which hadn't been chosen beforehand, did better on the same five, with 0.37 eV in a value and 0.16 eV in a change. The barrier for electrons did worse than predicting no change, with a mean error of 1.2 eV on six junctions, whose values were derived from valence offsets and gaps, or from tunnelling fits that their authors call underestimates (Kim et al., 2017 and 2019; Cho et al., 2021). Alloys and the gaps are unchecked.", "properties": {"barrier for holes": {"bar": "missed, with too few cases, an error in a change of 0.43 eV, against a bar of 0.35 and 0.73 for predicting no change, and an error in a value of 0.58 eV, against a bar of 0.17", "least_change_taken_as_resolved": "0.75 eV"}}, "failed": {"barrier for electrons": "an error in a change of 0.83 eV, against a bar of 0.13 and 0.27 for predicting no change"}}, "warnings": "An alloy is one small ordered cell, the interfaces are undoped, and the atoms don't vibrate. Whether a layer could be grown, or would relax its strain, separate or take another structure, is untested. Each bulk layer keeps a centre of inversion, so a ferroelectric is calculated unpolarised. The superlattice's free planes can polarise. In five junctions with a titanate, barring their moves in the plane changed the r²SCAN line-up by up to 0.05 eV. Relaxed in the DFT code's r²SCAN, eleven alloys' lattice constants lay from 0.1% below to 0.8% above the interpolated ones, so an alloy's strains can be out by that much. Two B cations in equal amounts are in rock-salt order, whose gap may be far from a random alloy's. The layers share an AO plane at one interface and a BO₂ plane at the other, and the barriers are the mean of the two. Those planes leave no charge even where the cations' valences differ, so any electron gas is left out.", "definitions": "The barrier for electrons is the second layer's conduction edge less the first's, and that for holes is the first's valence edge less the second's. Of the four methods, the last is the result, and the only one that the check against measurements speaks of. The substrate only sets the lattice in the plane. Strain is positive under tension, against a lattice that in an alloy is interpolated linearly between calculated ones.", "barriers_from_the_first_layer_into_the_second_eV": {"r²SCAN": {"electrons": -1.025, "holes": 0.802}, "HSE06": {"electrons": -1.355, "holes": 1.006}, "dielectric-dependent hybrid": {"electrons": -1.297, "holes": 1.064}, "that hybrid with spin–orbit coupling": {"electrons": -1.287, "holes": 1.078}}, "calculated_alignment": "staggered (type II)", "layers": [{"material": "Ca₀.₅Pb₀.₅Zr₀.₇₅Ti₀.₂₅O₃", "is_an_ordered_model_of_an_alloy": true, "strains_along_the_cell_vectors_in_the_plane_percent": [1.93, 1.93], "principal_strains_in_the_plane_percent": [1.93, 1.93], "strain_along_the_growth_percent": -1.31, "mean_bonds_A": {"Zr–O": 2.111, "Ti–O": 2.005}, "mean_B_O_B_angles_degrees": {"in the plane": 155.3, "across the plane": 150.8}, "electronic_permittivity_r2scan": 5.36, "share_of_exact_exchange": 0.186, "orbitals_of_the_edges_r2scan": {"valence": {"O 2p": 0.757, "Pb 6s": 0.229, "Pb 6p": 0.01}, "conduction": {"O 2p": 0.026, "Zr 4d": 0.217, "Ti 3d": 0.733, "Pb 6p": 0.017}}, "gap_eV": {"r²SCAN": 2.189, "HSE06": 3.044, "dielectric-dependent hybrid": 3.26, "that hybrid with spin–orbit coupling": 3.234}, "structure_before_relaxing_A": {"symbols": ["O", "O", "O", "O", "O", "O", "O", "O", "O", "O", "O", "O", "Zr", "Zr", "Zr", "Ti", "Ca", "Pb", "Ca", "Pb"], "cell": [[5.8, 0.0, 0.0], [0.0, 5.8, 0.0], [0.0, 0.0, 7.954092]], "positions": [[1.305, 1.595, -0.198874], [4.205, 1.305, 0.198874], [1.595, 4.495, -0.198874], [4.495, 4.205, 0.198874], [0.289968, 0.0, 1.988523], [2.610032, 2.9, 1.988523], [1.305, 1.595, 4.17592], [4.205, 1.305, 3.778172], [1.595, 4.495, 4.17592], [4.495, 4.205, 3.778172], [-0.289968, 0.0, 5.965569], [3.189968, 2.9, 5.965569], [0.0, 0.0, 0.0], [2.9, 2.9, 0.0], [0.0, 0.0, 3.977046], [2.9, 2.9, 3.977046], [2.9, 0.0, 1.988523], [0.0, 2.9, 1.988523], [2.9, 0.0, 5.965569], [0.0, 2.9, 5.965569]]}, "structure_after_relaxing_A": {"symbols": ["O", "O", "O", "O", "O", "O", "O", "O", "O", "O", "O", "O", "Zr", "Zr", "Zr", "Ti", "Ca", "Pb", "Ca", "Pb"], "cell": [[5.8, 0.0, 0.0], [0.0, 5.8, 0.0], [0.07126, 0.064334, 7.940573]], "positions": [[1.358342, 1.678172, 7.55519], [4.122832, 1.230962, 0.431822], [1.748428, 4.633372, 7.508751], [4.512918, 4.186162, 0.385383], [0.607172, 0.009598, 1.990324], [2.516632, 3.106669, 2.072658], [1.424522, 1.629081, 4.298441], [4.163948, 1.344069, 3.599653], [1.707312, 4.520265, 4.34092], [4.446738, 4.235253, 3.642132], [5.264088, 0.054736, 5.950248], [3.354628, 2.757665, 5.867915], [-0.0, -0.0, 0.0], [2.9, 2.9, -0.0], [0.03563, 0.032167, 3.970286], [2.93563, 2.932167, 3.970286], [2.966048, -0.220281, 2.062514], [-0.116652, 2.823618, 2.040903], [2.905212, 0.284616, 5.878059], [0.187912, 3.040716, 5.899669]]}}, {"material": "Ba₀.₅Pb₀.₅SnO₃", "is_an_ordered_model_of_an_alloy": true, "strains_along_the_cell_vectors_in_the_plane_percent": [-0.02, -0.02], "principal_strains_in_the_plane_percent": [-0.02, -0.02], "strain_along_the_growth_percent": 0.39, "mean_bonds_A": {"Sn–O": 2.064}, "mean_B_O_B_angles_degrees": {"in the plane": 169.9, "across the plane": 165.9}, "electronic_permittivity_r2scan": 4.87, "share_of_exact_exchange": 0.205, "orbitals_of_the_edges_r2scan": {"valence": {"O 2p": 0.836, "Pb 6s": 0.15, "Pb 6p": 0.006}, "conduction": {"O 2s": 0.172, "O 2p": 0.174, "Sn 5s": 0.613, "Ba 6s": 0.011, "Pb 6s": 0.027}}, "gap_eV": {"r²SCAN": 1.966, "HSE06": 2.696, "dielectric-dependent hybrid": 3.028, "that hybrid with spin–orbit coupling": 3.025}, "structure_before_relaxing_A": {"symbols": ["O", "O", "O", "O", "O", "O", "O", "O", "O", "O", "O", "O", "Sn", "Sn", "Sn", "Sn", "Ba", "Pb", "Ba", "Pb"], "cell": [[5.8, 0.0, 0.0], [0.0, 5.8, 0.0], [0.0, 0.0, 8.203849]], "positions": [[1.305, 1.595, -0.205118], [4.205, 1.305, 0.205118], [1.595, 4.495, -0.205118], [4.495, 4.205, 0.205118], [0.28997, 0.0, 2.050962], [2.61003, 2.9, 2.050962], [1.305, 1.595, 4.307042], [4.205, 1.305, 3.896807], [1.595, 4.495, 4.307042], [4.495, 4.205, 3.896807], [-0.28997, 0.0, 6.152886], [3.18997, 2.9, 6.152886], [0.0, 0.0, 0.0], [2.9, 2.9, 0.0], [0.0, 0.0, 4.101924], [2.9, 2.9, 4.101924], [2.9, 0.0, 2.050962], [0.0, 2.9, 2.050962], [2.9, 0.0, 6.152886], [0.0, 2.9, 6.152886]]}, "structure_after_relaxing_A": {"symbols": ["O", "O", "O", "O", "O", "O", "O", "O", "O", "O", "O", "O", "Sn", "Sn", "Sn", "Sn", "Ba", "Pb", "Ba", "Pb"], "cell": [[5.8, 0.0, 0.0], [0.0, 5.8, 0.0], [0.0, 0.0, 8.235067]], "positions": [[1.345929, 1.554049, 8.072067], [4.24985, 1.349845, 0.003257], [1.55015, 4.450155, 8.23181], [4.454071, 4.245951, 0.163], [0.113731, 0.227305, 2.058767], [2.669498, 2.790001, 2.058767], [1.345929, 1.554049, 4.280533], [4.24985, 1.349845, 4.114277], [1.55015, 4.450155, 4.12079], [4.454071, 4.245951, 3.954534], [5.686269, -0.227305, 6.1763], [3.130502, 3.009999, 6.1763], [0.0, 0.0, 0.0], [2.9, 2.9, 0.0], [0.0, 0.0, 4.117533], [2.9, 2.9, 4.117533], [2.931964, -0.032835, 2.058767], [0.132604, 2.764514, 2.058767], [2.868036, 0.032835, 6.1763], [-0.132604, 3.035486, 6.1763]]}}], "superlattice": {"thicknesses_A": {"Ba₀.₅Pb₀.₅SnO₃": 22.6, "Ca₀.₅Pb₀.₅Zr₀.₇₅Ti₀.₂₅O₃": 25.8}, "atoms_held": [1, 3, 6, 8, 11, 14, 17, 20, 23, 26, 29, 31, 34, 36, 39, 42, 45, 48, 51, 53, 56, 59, 63, 66, 70, 73, 76, 79, 82, 85, 89, 92, 95, 98, 102, 105, 108, 111, 115, 118], "structure_before_relaxing_A": {"symbols": ["O", "O", "O", "O", "O", "O", "O", "O", "O", "O", "O", "O", "O", "O", "O", "O", "O", "O", "O", "O", "O", "O", "O", "O", "O", "O", "O", "O", "O", "O", "O", "O", "O", "Sn", "Sn", "Sn", "Sn", "Sn", "Sn", "Sn", "Sn", "Sn", "Sn", "Sn", "Ba", "Ba", "Ba", "Pb", "Pb", "Pb", "Ba", "Ba", "Pb", "Pb", "Pb", "O", "O", "O", "O", "O", "O", "O", "O", "O", "O", "O", "O", "O", "O", "O", "O", "O", "O", "O", "O", "O", "O", "O", "O", "O", "O", "O", "O", "O", "O", "O", "O", "O", "O", "O", "O", "O", "O", "O", "Zr", "Zr", "Zr", "Zr", "Zr", "Zr", "Zr", "Zr", "Zr", "Zr", "Ti", "Ti", "Ti", "Ca", "Ca", "Ca", "Pb", "Pb", "Pb", "Ca", "Ca", "Ca", "Ca", "Pb", "Pb", "Pb"], "cell": [[5.8, 0.0, 0.0], [0.0, 5.8, 0.0], [0.231595, 0.209086, 48.453296]], "positions": [[1.577524, 1.763135, 48.290297], [1.345929, 1.554049, 8.072067], [1.345929, 1.554049, 16.307134], [4.24985, 1.349845, 8.238324], [4.24985, 1.349845, 16.473391], [1.781745, 4.65924, 48.45004], [1.55015, 4.450155, 8.23181], [1.55015, 4.450155, 16.466877], [4.454071, 4.245951, 8.398067], [4.454071, 4.245951, 16.633134], [0.113731, 0.227305, 2.058767], [0.113731, 0.227305, 10.293834], [0.113731, 0.227305, 18.528901], [2.669498, 2.790001, 2.058767], [2.669498, 2.790001, 10.293834], [2.669498, 2.790001, 18.528901], [1.345929, 1.554049, 4.280533], [1.345929, 1.554049, 12.5156], [1.345929, 1.554049, 20.750667], [4.24985, 1.349845, 4.114277], [4.24985, 1.349845, 12.349344], [4.24985, 1.349845, 20.584411], [1.55015, 4.450155, 4.12079], [1.55015, 4.450155, 12.355857], [1.55015, 4.450155, 20.590924], [4.454071, 4.245951, 3.954534], [4.454071, 4.245951, 12.189601], [4.454071, 4.245951, 20.424668], [5.686269, 5.572695, 6.1763], [5.686269, 5.572695, 14.411367], [3.130502, 3.009999, 6.1763], [3.130502, 3.009999, 14.411367], [3.130502, 3.009999, 22.646434], [-0.0, -0.0, 0.0], [5.8, 5.8, 8.235067], [5.8, 5.8, 16.470134], [2.9, 2.9, 8.235067], [2.9, 2.9, 16.470134], [5.8, 5.8, 4.117533], [5.8, 5.8, 12.3526], [5.8, 5.8, 20.587667], [2.9, 2.9, 4.117533], [2.9, 2.9, 12.3526], [2.9, 2.9, 20.587667], [2.931964, 5.767165, 2.058767], [2.931964, 5.767165, 10.293834], [2.931964, 5.767165, 18.528901], [0.132604, 2.764514, 2.058767], [0.132604, 2.764514, 10.293834], [0.132604, 2.764514, 18.528901], [2.868036, 0.032835, 6.1763], [2.868036, 5.832835, 14.411367], [5.667396, 3.035486, 6.1763], [5.667396, 3.035486, 14.411367], [5.667396, 3.035486, 22.646434], [1.304897, 1.629921, 24.246195], [1.376157, 1.694255, 32.186768], [1.447417, 1.758589, 40.127341], [4.140647, 1.247045, 25.0634], [4.211907, 1.311379, 33.003973], [4.283167, 1.375713, 40.944546], [4.122832, 1.230962, 0.431822], [1.694983, 4.585121, 24.199756], [1.766243, 4.649455, 32.140329], [1.837503, 4.713789, 40.080902], [4.530733, 4.202245, 25.016961], [4.601993, 4.266579, 32.957534], [4.673253, 4.330913, 40.898107], [4.512918, 4.186162, 0.385383], [0.624987, 5.825681, 26.621902], [0.696247, 5.890015, 34.562475], [0.767507, 5.954349, 42.503048], [2.534447, 3.122752, 26.704236], [2.605707, 3.187086, 34.644809], [2.676967, 3.25142, 42.585382], [1.442337, 1.645164, 28.930019], [1.513597, 1.709498, 36.870592], [1.584857, 1.773832, 44.811165], [4.181763, 1.360152, 28.231231], [4.253023, 1.424486, 36.171804], [4.324283, 1.48882, 44.112377], [1.725127, 4.536348, 28.972498], [1.796387, 4.600682, 36.913071], [1.867647, 4.665016, 44.853644], [4.464553, 4.251336, 28.27371], [4.535813, 4.31567, 36.214283], [4.607073, 4.380004, 44.154856], [5.210643, 5.806485, 22.641253], [5.281903, 5.870819, 30.581826], [5.353163, 5.935153, 38.522399], [5.424423, 5.999487, 46.462972], [3.372443, 2.773748, 30.499493], [3.443703, 2.838082, 38.440066], [3.514963, 2.902416, 46.380639], [5.817815, 5.816083, 24.631578], [5.889075, 5.880417, 32.572151], [5.960335, 5.944751, 40.512724], [2.917815, 2.916083, 24.631578], [2.989075, 2.980417, 32.572151], [3.060335, 3.044751, 40.512724], [2.9, 2.9, 0.0], [5.853445, 5.84825, 28.601864], [5.924705, 5.912584, 36.542437], [5.995965, 5.976918, 44.48301], [2.953445, 2.94825, 28.601864], [3.024705, 3.012584, 36.542437], [3.095965, 3.076918, 44.48301], [2.983863, 5.595802, 26.694092], [3.055123, 5.660136, 34.634665], [3.126383, 5.72447, 42.575238], [5.701163, 2.839701, 26.672481], [5.772423, 2.904035, 34.613054], [5.843683, 2.968369, 42.553627], [2.851767, 0.236365, 22.569064], [2.923027, 0.300699, 30.509637], [2.994287, 0.365033, 38.45021], [3.065547, 0.429367, 46.390783], [0.205727, 3.056799, 30.531247], [0.276987, 3.121133, 38.47182], [0.348247, 3.185467, 46.412393]]}, "structure_after_relaxing_A": {"symbols": ["O", "O", "O", "O", "O", "O", "O", "O", "O", "O", "O", "O", "O", "O", "O", "O", "O", "O", "O", "O", "O", "O", "O", "O", "O", "O", "O", "O", "O", "O", "O", "O", "O", "Sn", "Sn", "Sn", "Sn", "Sn", "Sn", "Sn", "Sn", "Sn", "Sn", "Sn", "Ba", "Ba", "Ba", "Pb", "Pb", "Pb", "Ba", "Ba", "Pb", "Pb", "Pb", "O", "O", "O", "O", "O", "O", "O", "O", "O", "O", "O", "O", "O", "O", "O", "O", "O", "O", "O", "O", "O", "O", "O", "O", "O", "O", "O", "O", "O", "O", "O", "O", "O", "O", "O", "O", "O", "O", "O", "Zr", "Zr", "Zr", "Zr", "Zr", "Zr", "Zr", "Zr", "Zr", "Zr", "Ti", "Ti", "Ti", "Ca", "Ca", "Ca", "Pb", "Pb", "Pb", "Ca", "Ca", "Ca", "Ca", "Pb", "Pb", "Pb"], "cell": [[5.8, 0.0, 0.0], [0.0, 5.8, 0.0], [0.231595, 0.209086, 48.453296]], "positions": [[1.521553, 1.809134, 48.203626], [1.345929, 1.554049, 8.072067], [1.414091, 1.477242, 16.258102], [4.24985, 1.349845, 8.238324], [4.314073, 1.412481, 16.57222], [1.90708, 4.828711, 48.178383], [1.55015, 4.450155, 8.23181], [1.50233, 4.39775, 16.366832], [4.454071, 4.245951, 8.398067], [4.415845, 4.272993, 16.657936], [0.177945, 0.175703, 2.065931], [0.113731, 0.227305, 10.293834], [0.246464, 0.10937, 18.529853], [2.639445, 2.873413, 2.074869], [2.669498, 2.790001, 10.293834], [2.605531, 2.877288, 18.542726], [1.53791, 1.344843, 4.284595], [1.345929, 1.554049, 12.5156], [1.414333, 1.525994, 20.911515], [4.441281, 1.554776, 4.041446], [4.24985, 1.349845, 12.349344], [4.306822, 1.390049, 20.301825], [1.317678, 4.236009, 4.209615], [1.55015, 4.450155, 12.355857], [1.680712, 4.550189, 20.909622], [4.256191, 4.433034, 3.967308], [4.454071, 4.245951, 12.189601], [4.539588, 4.211126, 20.262653], [5.658037, 5.594902, 6.182533], [5.686269, 5.572695, 14.411367], [3.130327, 2.992194, 6.175844], [3.130502, 3.009999, 14.411367], [3.308668, 2.719281, 22.585917], [-0.013424, 0.010546, -0.006756], [5.8, 5.8, 8.235067], [5.815595, 5.792137, 16.477072], [2.9, 2.9, 8.235067], [2.862, 2.899246, 16.477574], [5.796132, 5.797385, 4.122175], [5.8, 5.8, 12.3526], [5.812472, 5.80665, 20.585297], [2.867903, 2.90366, 4.121027], [2.9, 2.9, 12.3526], [2.948815, 2.924106, 20.585434], [2.900879, 5.797363, 2.060212], [2.931964, 5.767165, 10.293834], [2.917961, 5.769376, 18.524619], [-0.001601, 2.777574, 2.147246], [0.132604, 2.764514, 10.293834], [-0.078023, 2.795012, 18.476503], [2.883959, 0.011816, 6.186187], [2.868036, 5.832835, 14.411367], [5.688794, 3.034328, 6.188963], [5.667396, 3.035486, 14.411367], [5.877664, 2.979129, 22.508873], [1.218294, 1.71836, 24.297069], [1.376157, 1.694255, 32.186768], [1.474783, 1.735855, 40.105279], [4.058037, 1.167788, 24.955991], [4.211907, 1.311379, 33.003973], [4.301029, 1.3978, 40.955502], [4.171883, 1.278415, 0.131695], [1.762585, 4.663406, 24.230643], [1.766243, 4.649455, 32.140329], [1.816018, 4.692429, 40.055062], [4.596566, 4.143241, 24.946041], [4.601993, 4.266579, 32.957534], [4.652365, 4.357877, 40.894122], [4.581846, 4.151968, 0.254336], [0.56703, 5.850711, 26.595975], [0.696247, 5.890015, 34.562475], [0.799867, 5.930953, 42.495961], [2.502292, 3.153758, 26.676101], [2.605707, 3.187086, 34.644809], [2.721341, 3.265016, 42.589294], [1.384117, 1.669979, 28.89874], [1.513597, 1.709498, 36.870592], [1.628012, 1.802325, 44.787856], [4.10159, 1.363893, 28.220169], [4.253023, 1.424486, 36.171804], [4.377651, 1.454592, 44.14552], [1.673256, 4.580867, 28.965929], [1.796387, 4.600682, 36.913071], [1.965839, 4.709442, 44.829752], [4.428727, 4.247678, 28.272978], [4.535813, 4.31567, 36.214283], [4.687627, 4.367918, 44.171402], [5.298458, 5.792738, 22.559883], [5.264459, 5.903479, 30.576076], [5.353163, 5.935153, 38.522399], [5.538825, 5.904618, 46.465207], [3.330774, 2.778542, 30.481172], [3.443703, 2.838082, 38.440066], [3.503025, 2.956322, 46.381769], [5.817527, 5.813318, 24.58808], [5.889075, 5.880417, 32.572151], [5.964793, 5.95205, 40.514403], [2.920025, 2.92161, 24.63098], [2.989075, 2.980417, 32.572151], [3.050836, 3.055284, 40.500169], [2.904348, 2.935792, -0.030005], [5.88101, 5.829856, 28.609111], [5.924705, 5.912584, 36.542437], [5.99137, 6.008598, 44.457488], [3.04476, 2.901267, 28.58529], [3.024705, 3.012584, 36.542437], [2.974046, 3.148404, 44.478792], [2.957032, 5.574219, 26.649179], [3.055123, 5.660136, 34.634665], [3.14589, 5.760691, 42.59977], [5.828827, 2.831049, 26.637936], [5.772423, 2.904035, 34.613054], [5.771065, 2.986501, 42.56304], [2.88064, 0.250303, 22.601547], [2.918589, 0.280125, 30.493076], [2.994287, 0.365033, 38.45021], [3.113415, 0.506232, 46.408463], [0.251304, 3.050948, 30.518745], [0.276987, 3.121133, 38.47182], [0.145888, 3.239438, 46.488648]]}}, "run_times": ["r²SCAN relaxation of a strained layer in the DFT code, 4 runs (20 atoms): 51 to 87 s each on 16 vCPUs (AMD EPYC, Intel Xeon).", "r²SCAN bands and permittivity of a strained layer in the DFT code, 2 runs (20 atoms): 129 to 150 s each on 16 vCPUs (Intel Xeon).", "r²SCAN, HSE06, dielectric-dependent hybrid and spin–orbit levels of a strained layer in the DFT code, 2 runs (20 atoms): 227 to 273 s each on 16 vCPUs (Intel Xeon).", "r²SCAN relaxation of the superlattice (120 atoms): 555 s on 16 vCPUs (Intel Xeon)."]}